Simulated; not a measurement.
{"formula": "Ni2Si", "space_group": "Pnma", "property": "dilute substitutional solute", "of": {"solute": "V"}, "method": {"name": "r²SCAN supercell, relaxed in a fixed cell and corrected for its strain", "program": "dft", "known_error": "In pure non-magnetic metals, plain r²SCAN missed 22 measured heats of solution by 0.13 eV on average and up to 0.5, 32 changes of volume by 0.6 Å³ and up to 3.8, with transition metals' the worst, and 18 bindings with a vacancy by 0.07 eV and up to 0.2, and all three heats at saturation were 0.3 to 0.7 eV too high; no compound was checked."}, "notes": ["One atom of V took the place of one of Ni or Si in a supercell of 72 atoms that repeats every 9.3 Å, and the atoms were relaxed in the fixed cell. Each of three unlike sites was calculated.", "No site between the atoms was calculated. Each relaxation kept its starting symmetry, so a lower form with less would have been missed. Zero-point motion and the entropy of vibrations are left out.", "An element's sites are numbered in the order in which the structure lists them."], "structure": {"cell": {"a": 4.935, "b": 3.698, "c": 7.006}, "sites": [["Ni", "4c", 0.042, 0.25, 0.2058], ["Ni", "4c", 0.1707, 0.25, 0.56], ["Si", "4c", 0.2102, 0.25, 0.8857]], "relaxed_in": "r²SCAN", "starting_structure": "a measured one from the Crystallography Open Database"}, "values": {"replaces": "Ni", "site": ["Ni", "4c", 0.042, 0.25, 0.2058], "heat_of_solution_from_its_element_eV": -0.14, "chemical_potential_of_the_replaced_atom_for_that_heat_from_its_element_eV": -0.64, "replaces_at_saturation": "Si", "heat_of_solution_at_saturation_eV": 0.72, "change_of_volume_Å3_per_solute_atom": 5.1, "solute_moment_μB": 1.4}, "ground_state": {"method": "r²SCAN", "program": "dft", "energy_above_hull_meV_per_atom": 0, "magnetic_order": "none"}, "notes_on_the_results": {"notes": ["Its heat of solution on Ni1 is −0.14 eV, counted from bcc V (space group Im-3m), so dissolving it gives off heat. That is for the growth of the host that favours the solute most, with a chemical potential, counted from the element at 0 K, of −0.64 eV for Ni, in equilibrium with solid NiSi from the Materials Project. It would be 0.20 eV on Si and 0.35 eV on Ni2, in the growth that favours each. At saturation the heat on Si is 0.72 eV, with chemical potentials, counted from the elements at 0 K, of −0.51 eV for V and −1.27 eV for Si, in equilibrium with solid V₆Ni₁₆Si₇ from the Materials Project and solid Ni₃Si from the Materials Project. The higher that is, the less dissolves.", "Relaxing moves the nearest atoms: 5 Si by 0.10 Å outwards on average; 8 Ni by 0.03 Å outwards on average. By the cell's stress and the host's bulk modulus, each atom of V would swell the crystal by 5.1 Å³, or 47% of a mean atom's volume. For the fixed cell's strain, 0.02 eV has been taken off its energy there. The V has a moment of 1.36 μB. A real solute's may fluctuate or be screened, which this calculation can't show, and its size and heat depend on it.", "The whole cell has a net moment of 2.1 μB."]}, "run_times": {"this_property": ["Choice of a supercell: 2 s on 16 vCPUs (Intel Xeon).", "r²SCAN single point, 7 runs: from 42 s (12 atoms, 1,152 k-points) to 6.1 min (72 atoms, 192 k-points) on 16 vCPUs, summing to 16 min.", "r²SCAN single point, 2 runs (72 atoms, 192 k-points, spin-polarised): 8.6 to 10 min each on 32 vCPUs (AMD EPYC).", "r²SCAN relaxation in a fixed cell, 8 runs (72 atoms, 24 k-points): from 81 s (4 steps) to 4.2 min (spin-polarised, 5 steps) on 16 vCPUs (AMD EPYC), summing to 18 min.", "Together these used 19 vCPU-hours.", "Its runs, timed or not, include those on the perfect crystal, but not any shared ones behind its elements' energies and its competing phases."]}}